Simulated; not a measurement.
{"formula": "Hf3Ti4As4", "space_group": "Immm", "property": "orbital make-up of the electronic states", "method": {"name": "r²SCAN, with Löwdin's projections of the states", "program": "our DFT code", "known_error": "In our tests on 61 crystals, our DFT code and VASP agreed within 0.05 eV on a centre and 1 point on a share nine times in ten, but another choice of orbitals often changes a share by 10 to 60% of itself, and typically moves a centre by 0.1 eV, or by 0.3 for an early metal's d and 0.7 for a metal's p."}, "notes": ["Our DFT code projects the states on free atoms' orbitals, made orthogonal by Löwdin's method, and our own script averages over energy, so counts and shares are approximate.", "A shell's centre is the mean energy of the middle 80% of its filled states, over all its element's atoms, and its marks are the means around their 10% and 90% points. Its count includes its share of the bonds, so a formally empty shell has one too.", "Energies are from the Fermi level, and states are counted down to −17 eV. A shell may have gaps between its marks, so its centre is a mean and needn't be a level. Weight in a distant band can pull a mark far out, and the centre too.", "Densities of states are of both spins, and are converged to about 5%, except beside narrow peaks and in dips. Those at the Fermi level are averaged over about 0.1 eV, so beside a steep edge they take in its tail.", "The rest of the states lies in shells that aren't named, such as most elements' outer s, or in no orbital, as between the atoms. Most metals' empty p shells aren't projected on, so their neighbours' counts and shares take in part of that weight.", "These states are calculated without spin–orbit coupling, which would split Hf 5d."], "values": {"filled_shells": {"Hf 5d": {"electrons_per_atom": 3.2, "centre_eV": -2.46, "lower_mark_eV": null, "upper_mark_eV": -0.5}, "Ti 3d": {"electrons_per_atom": 3.0, "centre_eV": -1.61, "lower_mark_eV": -5.1, "upper_mark_eV": -0.3}, "As 4s": {"electrons_per_atom": 1.5, "centre_eV": -12.1, "lower_mark_eV": -12.9, "upper_mark_eV": -9.7}, "As 4p": {"electrons_per_atom": 3.7, "centre_eV": -4.25, "lower_mark_eV": -6.0, "upper_mark_eV": -2.5}}, "states_at_the_fermi_level_per_eV_per_atom": 0.49, "mean_states_per_eV_per_atom_in_ranges_from_the_fermi_level": {"−1.5 to 0 eV": 0.89, "−0.3 to 0 eV": 0.6, "0 to 0.3 eV": 0.41, "0 to 1.5 eV": 0.66}, "shares_at_the_fermi_level_percent": {"Ti 3d": 64, "Hf 5d": 23, "As 4p": 4, "As 4s": 1, "the rest": 7}, "states_at_the_fermi_level_per_eV_per_atom_of_its_element": {"Hf 5d": 0.42, "Ti 3d": 0.87, "As 4s": 0.01, "As 4p": 0.055}}, "structure": {"cell": {"a": 3.534, "b": 7.665, "c": 14.205}, "sites": [["Hf", "2a", 0, 0, 0], ["Hf", "4j", 0.5, 0, 0.3911], ["Ti", "8l", 0, 0.3106, 0.3291], ["As", "4h", 0, 0.2046, 0.5], ["As", "4i", 0, 0, 0.2464]], "relaxed_in": "r²SCAN", "starting_structure": "a calculated one from the Alexandria database"}, "ground_state": {"method": "r²SCAN", "program": "our DFT code", "energy_above_hull_meV_per_atom": 97, "magnetic_order": "none"}, "notes_on_the_results": {"notes": ["Part of Hf 5d lies far down, among the s bands, which pull its lower mark down to −7.8 eV, so that isn't given as a value.", "Within 1.5 eV of the Fermi level the density of states, per eV and atom and averaged over about 0.1 eV, is highest (1.16) at the upper end of that range. Within 1.5 eV of the Fermi level it is lowest (0.35) at +0.45 eV."]}, "run_times": {"this_property": ["Our DFT code, r²SCAN single point with density of states (11 atoms, 10×10×10 k-mesh, 19×19×19 k-mesh for the density of states): 4.0 min on 16 vCPUs (Intel Xeon)."]}}